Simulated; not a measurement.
{"formula": "Cu2GaAlO4", "space_group": "P-3m1", "property": "large polarons", "method": {"name": "r²SCAN, by Fröhlich's model and Feynman's solution of it, from the band masses, the Born charges and the vibrations at Γ", "program": "dft", "known_error": "In our tests on six simple semiconductors and halides, the electrons' coupling lay within 20% of the value that follows from measurements in five (listed by Devreese, arXiv:cond-mat/0004497) and was half of it in CuCl (whose measured phonon we took from memory), and holes, edges of d or f bands and compounds of Pb, Bi or Po weren't tested."}, "notes": ["Masses are in electron masses, at the polar phonons' energy from each band edge, and α is the Fröhlich coupling. The model leaves out short-range forces, which can trap a carrier whatever its α.", "The remaining notes are on the crystal's structure and ground state.", "r²SCAN binds monovalent Cu in oxides too weakly against divalent Cu and the metal, by about 0.1 eV for each Cu atom in our test against measurement. So it makes Cu₂O unstable against CuO and Cu, though the real one is stable.", "r²SCAN puts Cu's and Ag's filled d levels too high, so such a compound's gap is typically 0.8 to 1.5 eV too narrow, and can close."], "structure": {"cell": {"a": 2.905, "c": 11.375}, "sites": [["Cu", "2d", "1/3", "2/3", 0.2534], ["Ga", "1a", 0, 0, 0], ["Al", "1b", 0, 0, 0.5], ["O", "2d", "1/3", "2/3", 0.0905], ["O", "2d", "1/3", "2/3", 0.4167]], "relaxed_in": "r²SCAN", "starting_structure": "a calculated one from the Open Quantum Materials Database"}, "values": {"electron_frohlich_coupling": 0.815, "electron_polaron_binding_meV": 64, "electron_polaron_mass_m_e": 0.69, "hole_frohlich_coupling": 2.64, "hole_polaron_binding_meV": null, "hole_polaron_mass_m_e": null, "mean_longitudinal_polar_phonon_meV": 78}, "ground_state": {"method": "r²SCAN", "program": "dft", "energy_above_hull_meV_per_atom": 9, "magnetic_order": "none"}, "notes_on_the_results": {"notes": ["ε∞ is 5.36 and ε₀ is 9.42, and 1/ε∞ − 1/ε₀, as a mean over directions, is 0.0801. The longitudinal polar modes that screen most lie between 64 and 102 meV.", "Electrons, at Γ: the conductivity mass is 0.60, and α uses ⟨√m⟩² = 0.59. Summed over the polar modes, α is 0.81, and with a mean phonon of 78 meV the length √(ħ/2mω) is 9.1 Å. The polaron is bound by 64.2 meV, and its mass is 0.69.", "Holes, at H: the conductivity mass is 4.6, and α uses ⟨√m⟩² = 6.2, over 2 bands. Summed over the polar modes, α is 2.64, and with a mean phonon of 80 meV the length √(ħ/2mω) is 2.8 Å. The polaron is bound by 219 meV, and its mass is 11. With the band's anisotropy, the coupling adds to the polaron's mass, to first order, as α = 3.74 would in a round band. The bands' mixing, which is left out, would make the polaron heavier. By direction and band, the masses run from about 2.1 to 48 or more, so one mass stands for them only roughly. The polaron's binding and mass count as no value, and α is rough, since the length is too short for a model that treats the crystal as a continuum. Many carriers would lie further from the edge than the band was followed, so the conductivity mass and the polaron's mass are rough.", "Each band within 0.12 eV of an edge is calculated out to 0.4 Å⁻¹ from it, and interpolated smoothly between the calculated directions. The conductivity mass is from the carriers' mean squared speed in those bands, by Boltzmann's weights. Their kT is set to two fifths of the phonons' energy, so that a parabolic band's current would be carried at that energy.", "For the coupling and the range of masses, a band is taken as a parabola in each direction, which understates α and the polaron's mass where it flattens further out. Where it doesn't reach the phonons' energy, the parabola is fitted where it comes nearest to that, and is rough. In the coupling, a split-off band counts by its Boltzmann factor at 300 K, or is left out if it's over 0.04 eV away and flat in some direction. A polaron's mass is the conductivity mass times the factor that Feynman's whole solution gives for the ellipsoid that best fits its band."]}, "run_times": {"this_property": ["r²SCAN DFPT Γ-point phonons, permittivity and Born charges with their ground state (8 atoms, 225 k-points, 384-point k-mesh for the field's response in a reduced basis): 3.0 min on 16 vCPUs (Intel Xeon).", "r²SCAN single point with band energies, 12 runs (8 atoms, 128 k-points): from 2 s (bands at 1 k-point) to 14 s (bands at 21 k-points) on 4 vCPUs, summing to 83 s.", "Together these used 54 vCPU-minutes."]}}